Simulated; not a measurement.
{"formula": "La2MgTiO6", "space_group": "P2_1/c", "property": "point defect", "of": {"defect": "Mg vacancy"}, "method": {"name": "HSE06 supercell at one k-point, with the atoms held where r²SCAN left them after a search in PBEsol, and corrected for its size", "program": "VASP 6.6.1, with our DFT code for the band gap and the permittivities, and pydefect 0.10.1 for the correction", "known_error": "This sort of defect wasn't checked systematically, but donors' levels deeper than 0.1 eV were 0.3 eV from measured ones on average, and anion vacancies' 0.5 eV."}, "notes": ["Charges from +4 to −2 were calculated, in a supercell of 80 atoms whose images lie 11.1 Å apart. There, at one mean-value k-point, away from Γ, VASP relaxed 46 defect structures with PBEsol, and then, with r²SCAN, the best at each charge that the defect held. A relaxation stops, often at its first step in the second functional, once it is predicted to gain under 4 meV more in the first or 8 meV in the second, and that gain is counted. One that runs out of steps may have up to 50 meV left. The size correction (after Kumagai and Oba) uses a static permittivity of 30 to 33 by axis.", "VASP then ran HSE06 on six of the defect's structures and on the perfect cell, with the atoms held. Those are the states that were stable in r²SCAN or might become so, and the hybrid hasn't tested any other charge. The valence-band top is the perfect cell's highest level, moved by r²SCAN's step from its k-point to the true top, and the gap of 4.9 eV is HSE06's by our DFT code.", "Only the nearest neighbours are listed, so longer bonds may be left out.", "In such a compound of Ti, HSE06's gap may be too wide as well as too narrow, and the levels' depths err with it.", "The remaining notes are on the crystal's structure and ground state.", "In a wide-gap oxide of Ti, V, Nb, Ta, Mo or W, the gap in r²SCAN is typically 0 to 15% below the measured edge of absorption, by our tests."], "caution": "Some of these results are doubtful; see the notes after them.", "structure": {"cell": {"a": 5.559, "b": 5.587, "c": 9.624, "beta": 125.19}, "sites": [["La", "4e", 0.2562, 0.032, 0.7495], ["Mg", "2a", 0, 0, 0], ["Ti", "2d", 0.5, 0, 0.5], ["O", "4e", 0.1795, 0.0172, 0.257], ["O", "4e", 0.2635, 0.7087, 0.0404], ["O", "4e", 0.3341, 0.2212, 0.0421]], "relaxed_in": "r²SCAN", "starting_structure": "a measured one from the Crystallography Open Database"}, "values": {"host_band_gap_eV": 4.94, "stable_charges": null, "transition_levels": [{"charges": "+4/+2", "above_valence_band_eV": null, "below_conduction_band_eV": null}, {"charges": "+2/-2", "above_valence_band_eV": 1.12, "below_conduction_band_eV": 3.82}]}, "ground_state": {"method": "r²SCAN", "program": "our DFT code", "energy_above_hull_meV_per_atom": 0, "magnetic_order": "none"}, "notes_on_the_results": {"notes": ["As the Fermi level rises through the gap, the defect's charge seems to go from +4 to +2, then −2. (+4/+2) isn't settled: at a charge of +3, its electron might trap itself in so polar a crystal, and no distortion that would trap it was calculated. Whatever that state's energy, the charges +4 and +2 cross 0.80 eV above the valence-band top and 4.14 eV below the conduction-band bottom. The charge of +2 may not be stable at all, since the state at a charge of +3 may lie lower. (+2/−2) lies 1.12 eV above the valence-band top and 3.82 eV below the conduction-band bottom. It takes more than one electron at once (negative U), and there the charge +1 lies 0.29 eV higher, 0 lies 0.35 eV higher and −1 lies 0.44 eV higher.", "Counting from the valence-band top, the study from r²SCAN's energies, in the same gap, has (+4/+2) unsettled at 0.73 eV; (+2/−2) at 1.05 eV.", "At a charge of −2, its 6 nearest O (at first 2.07 Å away) move about 0.1 Å outwards. At a charge of +2, one O atom nearby moves 1.7 Å towards the site, and then has 2 O at 1.47 Å. At a charge of +4, one O atom nearby moves 1.8 Å, into the empty site, and then has 2 O at 1.39 to 1.52 Å, while one other O atom moves 1.3 Å, and 4 atoms have between them formed 3 O–O bonds of 1.39 to 1.52 Å.", "At a charge of +1, HSE06 leaves a force of 1.6 eV/Å, net of any in the perfect cell, on an atom of a localised state that misses being stable by 0.29 eV, so that state might gain up to some tenths of an eV by relaxing.", "At a charge of +1 at least one starting structure didn't settle, or rearranged the whole cell, and is left out. At a charge of 0 or above, the vacancy's holes can bond the anions around it in many ways. So further starting structures brought those anions together, or moved one towards the empty site. The most promising new structures, if any, were also relaxed in r²SCAN, and count where it finds them clearly lower. A still lower one isn't ruled out.", "The study in r²SCAN has these doubts, which the hybrid hasn't tested. With the Fermi level at the valence-band top, Ti on Mg's site and a distant vacancy of Ti together cost 1.1 eV less, so there this vacancy may turn into such a pair."]}, "run_times": {"this_property": ["Our DFT code, r²SCAN single point (20 atoms, 36 k-points): 18 s on 4 vCPUs (AMD EPYC).", "Our DFT code, HSE06 single point with band energies (20 atoms, 24 k-points, bands at 3 k-points): 62 s on 16 vCPUs (AMD EPYC).", "Our DFT code, r²SCAN single point with band energies (20 atoms, 72 k-points, bands at 4 k-points): 31 s on 4 vCPUs (AMD EPYC).", "Our DFT code, r²SCAN DFPT Γ-point phonons, permittivity and Born charges with their ground state (20 atoms, 36 k-points, further k-points of its own for the field's response): 52 s on 16 vCPUs (AMD EPYC).", "pydefect, finite-size charge corrections, 53 runs: 2 to 3 s each on 4 vCPUs, summing to 2.3 min.", "Its runs, timed or not, include those on the perfect crystal, and the semilocal search for the defect's structures."]}}